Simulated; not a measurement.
{"formula": "Ba2InO3Cl", "space_group": "P4/nmm", "property": "refractive index and optical absorption", "method": {"name": "r²SCAN by independent particles, moved to HSE06's gap, without excitons, local fields, phonons or spin–orbit coupling", "program": "dft", "known_error": "In our tests on 54 crystals with direct gaps over 1.2 eV, it missed the refractive index measured below the gap by 3% on average, while Abbe numbers were about a quarter too high, and absorption near the edge was often only half the measured."}, "notes": ["The onsets share the error of HSE06's gap. In our tests on 31 oxides and halides of Zn, Cd, Ga, In, Ge, Sn or Sb, HSE06's gap was nearly always narrower than the measured one, by 0.55 eV on average.", "The remaining notes are on the crystal's structure and ground state.", "The gap in r²SCAN is typically 20 to 30% too narrow, by our tests."], "values": {"refractive_index_at_long_wavelengths": 1.92, "electronic_permittivity": 3.67, "refractive_index_at_589_nm": 1.95, "refractive_index_at_589_nm_by_polarisation": {"across c": 1.95, "along c": 1.96}, "birefringence_at_long_wavelengths": 0.003, "birefringence_at_589_nm": 0.002, "abbe_number": 32, "onset_of_direct_absorption_at_1_per_μm_eV": 4.14, "onset_above_band_gap_eV": 0.74, "onset_of_direct_absorption_at_10_per_μm_eV": 4.8, "direct_absorption_at_589_nm_per_μm": 0, "efficiency_of_an_ideal_solar_cell_0.5_μm_thick_by_direct_absorption_percent": 0.0}, "structure": {"origin_choice": 2, "cell": {"a": 4.238, "c": 15.067}, "sites": [["Ba", "2c", 0.25, 0.25, 0.0946], ["Ba", "2c", 0.25, 0.25, 0.3511], ["In", "2c", 0.25, 0.25, 0.7868], ["O", "2c", 0.25, 0.25, 0.9255], ["O", "4f", 0.75, 0.25, 0.237], ["Cl", "2c", 0.25, 0.25, 0.5751]], "relaxed_in": "r²SCAN", "starting_structure": "a calculated one from the Materials Project"}, "ground_state": {"method": "r²SCAN", "program": "dft", "energy_above_hull_meV_per_atom": 0, "magnetic_order": "none"}, "notes_on_the_results": {"notes": ["Every transition is moved up by 0.90 eV, which makes the least direct gap 4.10 eV, as in HSE06. The band gap in HSE06 is 3.40 eV, and without phonons nothing is absorbed between the two.", "The transition across r²SCAN's least direct gap, at Γ, is allowed: its Kane energy 2|p|²/m is 2.24 eV, as a mean over polarisations (3.4 across c and 0.00 along c). That is summed over the 4 transitions within about 0.03 eV of the lowest. Another strong transition lies only 0.04 eV higher, and isn't counted.", "The polarisations' onsets lie close together: their spread, from where one reaches 1 per μm to where all do, is 0.01 eV.", "Up to 11 eV, the mean ε₂, smoothed, has peaks of 4.7 at 7.6 eV, 5.4 at 9.4 eV and 4.8 at 10.0 eV."]}, "run_times": {"this_property": ["HSE06 single point with band energies (14 atoms, 36 k-points, bands at 3 k-points): 22 s on 16 vCPUs (AMD EPYC).", "r²SCAN single point with independent-particle optics, 2 runs (14 atoms, 64 k-points): 17 s (1 k-point for the optics, 46 empty bands) and 7.5 min (73 empty bands) on 4 vCPUs (AMD EPYC).", "Together these used 37 vCPU-minutes."]}}